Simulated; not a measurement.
{"formula": "CaMgAu", "space_group": "I4/mmm", "property": "Mössbauer parameters", "of": {"nucleus": "197Au"}, "method": {"name": "r²SCAN", "program": "dft", "known_error": "Those of linear gold(I) were 11 to 38% too small, and those of square-planar gold(III) up to 1.9 mm/s off, most of all where the measured one is near zero."}, "notes": ["Spin–orbit coupling is left out, which can move the gradients at and beside Au. In our tests it moved some heavy elements' by next to nothing, and Bi's in Bi₂Se₃ by over half.", "The line was fitted to shifts from −1.47 to +2.45 mm/s, so one outside that range may be further off."], "caution": "The crystal's structure or ground state is in some doubt; see the notes after the results.", "values": {"sites": {"Au": {"isomer_shift_mm_per_s": null, "quadrupole_splitting_mm_per_s": -0.5, "Vzz_1e21_V_per_m2": -4.74, "asymmetry": 0, "Vzz_axis": "along c (towards a neighbouring Ca)"}}}, "structure": {"cell": {"a": 4.298, "c": 15.502}, "sites": [["Ca", "4e", 0, 0, 0.177], ["Mg", "4c", 0, 0.5, 0], ["Au", "4e", 0, 0, 0.38]], "relaxed_in": "r²SCAN", "starting_structure": "a calculated one from the Alexandria database"}, "ground_state": {"method": "r²SCAN", "program": "dft", "energy_above_hull_meV_per_atom": 37, "magnetic_order": "none"}, "notes_on_the_results": {"notes": ["The parameters are for atoms at rest. Velocities are for the γ ray of 77.3 keV. The splitting has the sign of eQVzz, for the ground level's tabulated quadrupole moment Q of +547 mb (Stone, IAEA, INDC(NDS)-0833, 2021).", "At Au the isomer shift comes out as +6.60 mm/s.", "By Löwdin's projections in the DFT code, Au's d orbitals hold 9.76 electrons, and dxy + dx²−y² − (dxz + dyz)/2 − dz² is 0.00, with z along the axis of Vzz. These counts move charge from anions to cations, so they compare only between sites with like neighbours, and to about 0.03 electron. A positive imbalance makes Vzz more positive, but uneven p orbitals, which aren't counted, often outweigh it.", "The isomer shift is against a source in Pt, from the density at the nucleus by a straight line that is fitted to the measured shifts of 12 sites. It misses those by nearly a fifth of their range, so the shift isn't given as a value.", "The remaining notes are on the crystal's structure and ground state.", "The crystal lies 37 meV per atom above another structure of this formula, one from OQMD in space group Pnma."]}, "run_times": {"this_property": ["r²SCAN single point with electric field gradients (6 atoms, 3,087 k-points): 86 s on 4 vCPUs (Intel Xeon).", "r²SCAN single point with electric field gradients on a coarser k-mesh as a check (6 atoms, 1,600 k-points): 51 s on 4 vCPUs (Intel Xeon).", "r²SCAN single point (6 atoms, 800 k-points): 22 s on 4 vCPUs (Intel Xeon).", "Together these used 11 vCPU-minutes."]}}